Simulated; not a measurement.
{"formula": "SmCrO3", "space_group": "Pnma", "property": "relaxed structure and ground state", "method": {"name": "HSEsol", "program": "our DFT code", "in_general": "The crystal is relaxed with density functional theory in our DFT code, a plane-wave PAW code, using HSEsol, a hybrid of PBEsol with a quarter of exact exchange at short range, with spin. DFT starts from a learned potential's guess (PET-MAD or PET-OMat) where that lies near the starting structure, and from the starting structure too where the guess goes far. A few collinear magnetic orders are tried wherever a moment survives, and the relaxation keeps the starting symmetry unless such an order lowers it. All this is at 0 K, for perfectly ordered crystals, without zero-point energy, spin–orbit coupling, a Hubbard U or long-range dispersion forces. Here r²SCAN relaxes each crystal first and searches its magnetic orders. HSEsol then relaxes it again on a coarser k-mesh, and its energy is corrected to the usual mesh by the change that r²SCAN shows between the two. In HSE06, where we tested it, that leaves an error of about 2 meV per atom in an insulator, and up to 20 in a metal. Where both functionals give a crystal no moments and a gap of over 0.15 eV, and r²SCAN shows that the coarser mesh displaces its structure, that is corrected in the same way.", "caveats": ["Sm's empty 4f level may really lie below the conduction band, and narrow the gap.", "Holding 4f in the core can leave false steps in formation energy against La and Lu, which keep it in the valence. We haven't measured them in HSEsol. A frozen 4f shell overstates the lanthanides' contraction. In our r²SCAN tests against measured cells, insulators' volumes were typically 2% too large with Pr or Nd and 1 to 2% too small with Dy to Tm, against 0.5% too large with Y, La or Lu.", "HSEsol keeps HSE06's screening length, which HSE06's authors chose partly by its agreement with 13 solids' measured band gaps, and this crystal may have been among them.", "Our PAW files hold the 4f electrons of Sm in the core, as those of a trivalent ion, so its 4f moments and levels are left out unless a method treats that shell by name."]}, "notes": ["Sm is calculated as trivalent, with its 4f electrons held in the core, so their moment and levels are left out. Its PAW file is pslibrary's, regenerated by Quantum ESPRESSO 7.5's atomic code with an added f projector that was set by agreement with VASP."], "structure": {"cell": {"a": 5.47, "b": 7.559, "c": 5.293}, "sites": [["Sm", "4c", 0.0559, 0.25, 0.4866], ["Cr", "4a", 0, 0, 0], ["O", "4c", 0.4763, 0.25, 0.5878], ["O", "8d", 0.2059, 0.5465, 0.7037]], "relaxed_in": "HSEsol", "starting_structure": "a calculated one from the Materials Project", "before_relaxation": {"space_group": "Pnma", "cell": {"a": 5.547, "b": 7.654, "c": 5.352}, "sites": [["Sm", "4c", 0.058, 0.25, 0.4856], ["Cr", "4a", 0, 0, 0], ["O", "4c", 0.474, 0.25, 0.5926], ["O", "8d", 0.2038, 0.5486, 0.7014]]}}, "values": {"volume_Å3_per_atom": 10.94, "density_g_per_cm3": 7.6, "formation_energy_eV_per_atom": -3.148, "band_gap_eV": 4.28, "least_direct_gap_eV": 4.36, "magnetic_order_without_4f_moments": "antiferromagnetic", "net_spin_moment_without_4f_moments_μB_per_formula_unit": 0.0, "largest_atomic_spin_moment_without_4f_moments_μB": 2.37}, "notes_on_the_results": {"notes": ["Relaxed SmCrO₃: space group Pnma, 20 atoms in the primitive cell, 10.94 Å³ per atom, 7.60 g/cm³", "Neighbours: Sm has 8 O at 2.29 to 2.65 Å [1 more O at 3.07 Å]. Cr has 6 O (2 at 1.95, 2 at 1.96 and 2 at 1.97 Å) [CrO₆ octahedron]. O1 has 2 Cr at 1.95 Å (151° apart) and 2 Sm at 2.29 and 2.36 Å. O2 has 2 Cr at 1.96 and 1.97 Å (151° apart) and 3 Sm (1 at 2.33, 1 at 2.51 and 1 at 2.65 Å). The shortest Sm–Cr distance is 3.08 Å, Sm–Sm 3.71 Å and Cr–Cr 3.78 Å.", "Formation energy: −3.148 eV per atom, from rhombohedral Sm (space group R-3m), antiferromagnetic bcc Cr (space group Im-3m) and O₂ molecules.", "Holding 4f in the core can leave false steps in formation energy against La and Lu, which keep it in the valence. We haven't measured them in HSEsol. A frozen 4f shell overstates the lanthanides' contraction. In our r²SCAN tests against measured cells, insulators' volumes were typically 2% too large with Pr or Nd and 1 to 2% too small with Dy to Tm, against 0.5% too large with Y, La or Lu. Sm's empty 4f level may really lie below the conduction band, and narrow the gap.", "Magnetism: antiferromagnetic, with no net moment. Spins are opposed in all of the Cr–Cr pairs at 3.78 Å and in all at 3.81 Å. The spins form alternating (110) layers, 2.2 Å apart. The pairs that O bridges at over 140° are Cr–O–Cr at 3.78 Å (151°) and 3.81 Å (151°), all opposed. The moments within atomic spheres, whose radii are about 0.4 of each atom's shortest bond and so grow with it, are Cr ±2.37 μB. Sm's 4f moment is left out, since its 4f electrons are held in the core. r²SCAN searched the magnetic orders from 18 collinear starts, and its best with opposed spins was then relaxed in HSEsol, as were parallel spins. In HSEsol it lies 48 meV per Cr below them. In r²SCAN itself, the best order with opposed spins lies 48 meV per Cr below parallel spins.", "r²SCAN had relaxed the crystal to 11.28 Å³ per atom.", "Band gap (HSEsol): 4.28 eV, indirect, from the zone-boundary point k = (0.5, 0, 0.5) to Γ. The least direct gap is 4.36 eV, at Γ. On this structure r²SCAN's gap is 2.51 eV, and its least direct gap is 2.56 eV. Here k is in the reciprocal axes of the conventional cell."]}, "run_times": {"this_calculation": ["The learned potential PET-OMat, first guess at the structure, which DFT may not use (20 atoms): 10 s on 4 vCPUs (AMD EPYC).", "Our DFT code, r²SCAN single point, 19 runs: from 8 s (20 atoms, 36 k-points, light settings) to 46 s (40 atoms, 18 k-points, spin-polarised, light settings) on 4 vCPUs, summing to 7.4 min.", "Our DFT code, r²SCAN single point, 9 runs (spin-polarised): from 10 s (20 atoms, 200 k-points) to 26 s (20 atoms, 36 k-points, light settings) on 16 vCPUs, summing to 2.4 min.", "Our DFT code, r²SCAN relaxation, 2 runs (20 atoms, 36 k-points, spin-polarised, 5 steps): 11 to 14 s each on 16 vCPUs (AMD EPYC).", "Our DFT code, HSEsol single point, 4 runs (20 atoms, 24 k-points, spin-polarised): 1.8 to 3.2 min each on 16 vCPUs, summing to 8.8 min.", "Our DFT code, PBEsol+U single point, 2 runs (20 atoms, 18 k-points, spin-polarised): 17 to 18 s each on 4 vCPUs (Intel Xeon).", "Our DFT code, HSEsol relaxation, 2 runs (20 atoms, 24 k-points, spin-polarised, 6 steps): 7.4 to 14 min each on 16 vCPUs (AMD EPYC).", "Our DFT code, r²SCAN single point with band energies, 2 runs (20 atoms, 200 k-points, spin-polarised): 41 s (bands at 51 k-points) and 48 s (bands at 101 k-points) on 16 vCPUs (Intel Xeon).", "Our DFT code, HSEsol single point with band energies (20 atoms, 32 k-points, bands at 3 k-points, spin-polarised): 3.4 min on 16 vCPUs (AMD EPYC).", "Together these used 11 vCPU-hours."]}}